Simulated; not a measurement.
{"formula": "CaY2Cu", "space_group": "P4/mmm", "property": "optical response and colour of a metal", "method": {"name": "r²SCAN", "program": "dft", "known_error": "In our tests on 21 metals, its reflectance near 633 nm missed the measured one by 4 percentage points in the median, but by 19 to 28 in copper, TiN and AuAl₂, and in an earlier test by 38 in VN."}, "notes": ["The spectrum is that of independent particles, without local fields or spin–orbit coupling. The free electrons' damping isn't calculated, but taken as 0.1 eV. The transitions between bands are smeared by 0.1 eV, and their lifetimes, which would smooth peaks and dips, are left out.", "A reflectance is a flat surface's at normal incidence, and the colour is that of its mirror reflection in daylight. They and ε are means over polarisations. The film is free-standing and has that mean ε, and the sunlight is AM1.5G. The sphere is far smaller than the wavelength, and a value for a range is a mean over photon energy.", "r²SCAN puts the filled d bands of Cu too high, so any transitions from them begin too low, in a true metal by some tenths of an eV.", "The lowest plasmon is taken as the first energy at which ε₁ rises through zero with an ε₂ under 2, or under 5 if that zero is sharp. The strongest peak of energy loss can lie far higher. Over 8 eV ε₁ often grazes zero, so the plasmon can be many eV wide, and another zero could have counted. Its energy hasn't been tested against measurement."], "structure": {"cell": {"a": 3.538, "c": 9.321}, "sites": [["Ca", "1a", 0, 0, 0], ["Y", "2h", 0.5, 0.5, 0.3248], ["Cu", "1b", 0, 0, 0.5]], "relaxed_in": "r²SCAN", "starting_structure": "a calculated one from the Alexandria database"}, "values": {"unscreened_plasma_energy_of_free_electrons_eV": 2.92, "least_unscreened_plasma_energy_over_polarisations_eV": 2.78, "polarisation_of_plasmon_and_onset": "along c", "lowest_plasmon_eV": 11.25, "interband_onset_eV": null, "reflectance_percent": {"450 nm": 46, "550 nm": 60, "633 nm": 60, "650 nm": 60}, "permittivity_at_633_nm": {"ε1": -7.3, "ε2": 14}, "interband_ε2": {"0.5 eV": 86, "0.75 eV": 33, "1 eV": 26, "1.25 eV": 17, "1.5 eV": 16, "2 eV": 13, "3 eV": 4.6, "5 eV": 5.8}, "plasmonic_quality_−ε1/ε2_at_633_nm": 0.52, "colour_CIELAB": {"L*": 82, "a*": -4, "b*": 13, "C*": 13}, "sunlight_absorbed_by_an_opaque_piece_percent": 41, "daylight_through_a_10_nm_film_percent": 40, "width_of_hyperbolic_range_eV": 0.0, "absorption_of_a_small_sphere_in_water_um2_per_um3": {"400 to 700 nm": 37, "700 to 1350 nm": 7.5}, "mean_interband_ε2_from_800_to_2500_nm": 30}, "ground_state": {"method": "r²SCAN", "program": "dft", "energy_above_hull_meV_per_atom": 81, "magnetic_order": "none"}, "notes_on_the_results": {"notes": ["The free electrons' plasma energy is 2.92 eV (2.8 across c and 3.2 along c). The plasmon is given for light polarised along c, where the crystal conducts best. That polarisation's ε₁ first rises through zero at 3.04 eV, but with an ε₂ of 4.3 that is too damped to count as a plasmon. With such a loss a zero counts only if its width is under a fifth of its energy, and this one's width is more than that energy. The lowest zero that is sharp, or has little loss, is the plasmon at 11.25 eV.", "Up to 8 eV, the mean ε₂ of the transitions between bands has local peaks of 6.5 at 4.4 eV and 4.9 at 6.9 eV. For light polarised along c, the ε₂ of the transitions between bands is already over 1 at 0.3 eV, the lowest energy that is looked at, so no onset is given. A clear window, in which it stays under 1 just above the plasmon, is looked for only where the plasmon lies under 5 eV.", "At 633 nm, depending on the polarisation, it reflects 62% across c and 57% along c, a contrast of 5 points.", "Between 0.5 and 5 eV, a small sphere of it in water absorbs with its most prominent peak at 3.04 eV, where its cross-section for each volume is 57 μm² per μm³ and ε is −2.0 + 4.6i for the polarisation that absorbs most. The sphere's plasmon needs ε₁ near −3.5 and a small ε₂.", "From 3.04 eV to 3.70 eV, ε₁ is negative for one polarisation and positive for another, and that is the widest of several such stretches. But to count as hyperbolic it has to be larger in size than ε₂ in both, and no such range is 0.05 eV wide. Within that stretch it comes nearest at 3.34 eV, where ε is −0.39 + 4.5i across c and 0.38 + 4.4i along c."]}, "run_times": {"this_property": ["r²SCAN single point with independent-particle optics (4 atoms, 486 k-points, 75 bands, k·p interpolation between the k-points): 38 s on 4 vCPUs (AMD EPYC)."]}}